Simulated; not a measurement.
{"formula": "BaV2F12", "space_group": "C2", "property": "lattice thermal conductivity", "of": {"temperature_K": 600}, "method": {"name": "the phonons' Boltzmann equation with three-phonon, four-phonon and isotope scattering, and wave-like tunnelling between branches, on forces from r²SCAN+rVV10", "program": "The DFT code, phono3py 4.13 and FourPhonon 1.3, with our own scripts for the force constants", "known_error": "In our tests near 300 K, some in PBEsol, crystals that were too anharmonic for this method or had imaginary modes came out at 0.3 to 4 times the measured value."}, "notes": ["The crystal is taken as perfectly ordered, and any mixing of its elements on one kind of site, as in a solid solution, would usually lower the conductivity, and greatly if their masses differ widely.", "An element's sites are numbered in the order in which the structure lists them.", "Wavevectors q are in the reciprocal axes of the conventional cell.", "The remaining notes are on the crystal's structure and ground state.", "The gap of a halide in r²SCAN+rVV10 is typically 25 to 35% too narrow, by our tests."], "caution": "Some of these results are doubtful; see the notes after them.", "structure": {"cell": {"a": 4.798, "b": 9.317, "c": 9.569, "beta": 100.89}, "sites": [["Ba", "2a", 0, 0, 0], ["V", "4c", 0.0091, 0.3045, 0.7324], ["F", "4c", 0.0845, 0.4492, 0.1508], ["F", "4c", 0.1315, 0.1642, 0.6443], ["F", "4c", 0.1946, 0.9138, 0.281], ["F", "4c", 0.2116, 0.3752, 0.4126], ["F", "4c", 0.2343, 0.2402, 0.9044], ["F", "4c", 0.2412, 0.6986, 0.787]], "relaxed_in": "r²SCAN+rVV10", "starting_structure": "a guess, made by putting other elements into another crystal's structure, and relaxing or resizing it with learned potentials"}, "values": {"conductivity_W_per_m_K": null}, "ground_state": {"method": "r²SCAN+rVV10", "program": "dft", "energy_above_hull_meV_per_atom": 0, "magnetic_order": "none"}, "notes_on_the_results": {"notes": ["The conductivity isn't settled, since at 600 K the calculated widths of its phonons are on average 24.5% of their frequencies, counting none as over 100%, and we trust this perturbation theory only up to 8%. Without four-phonon scattering, whose calculated rates are unsure once they are so high, the mean width would be 9.5%. The fitted force constants give no imaginary phonon.", "Much of the heat would pass by tunnelling between modes, which this method overestimates in a crystal of weakly bound layers, chains or molecules. The solution itself came to 0.68 W/(m K), as a mean over directions. That and the figures below may be far off, and count as no values. In our tests, crystals that were too anharmonic mostly came out at 0.4 to 0.9 times their measured conductivities, but CuI at 4 times. The force constants were fitted to the forces in 142 randomly displaced supercells, with Born charges found by perturbation theory with r²SCAN.", "By direction, the solution came to 0.70 W/(m K) along a, 0.72 along b and 0.61 along c. The lowest isn't settled, since much of it is tunnelling between modes, which this method overestimates across weakly bound layers or chains.", "The heat capacity is 2.77 MJ/(m³ K). In displacements as large as classical thermal motion's, the cubic forces are 25% of the harmonic ones. The strongest bonds set that figure, which says little of a loosely held atom. Over all the modes, most of which carry little heat, the phonons' widths are on average 24.5% of their frequencies, and would be 9.5% without four-phonon scattering. Four-phonon collisions make 35% of the scattering of those that carry the heat.", "Half of the heat is carried by phonons below 29 cm⁻¹, and nine tenths below 322, in a spectrum that reaches 804 and whose widest gap runs from 520 to 627. Half is carried by free paths of over 2.8 nm, in modes that hold 0.59% of the heat capacity. Half is carried by phonons that are faster than 1.7 km/s, and half by those that live longer than 1.5 ps. These medians follow whichever modes still carry the heat, so more scattering can raise them.", "By frequency, in steps of 100 cm⁻¹ from zero, the shares of the heat are 85, 3, 0, 3, 1, 0 and 3%, with 3% above 700. By branch, counted from the lowest at each wavevector, the first 6 carry 27, 28, 26, 2, 2 and 0%, and the other 39 together 15%.", "These are the 8 modes with the largest shares of the heat on this mesh of 550 wavevectors, each with its number of equivalent wavevectors, its frequency, speed and lifetime, and their joint share: branch 1 at q = (0, 1/5, 0), ×2, 3 cm⁻¹, 2.4 km/s, 11 ps, 5.0%; branch 3 at q = (1/11, 0, 0), ×2, 21 cm⁻¹, 3.1 km/s, 4.3 ps, 2.9%; branch 3 at q = (1/11, 1/5, 0), ×4, 29 cm⁻¹, 2.9 km/s, 2.5 ps, 2.7%; branch 3 at q = (0, 1/5, 0), ×2, 25 cm⁻¹, 3.4 km/s, 2.8 ps, 2.6%; branch 2 at q = (0, 1/5, 1/5), ×4, 21 cm⁻¹, 2.1 km/s, 3.2 ps, 2.0%; branch 3 at q = (0, 1/5, 1/5), ×4, 27 cm⁻¹, 2.7 km/s, 1.9 ps, 1.9%; branch 3 at q = (0, 0, 1/5), ×2, 23 cm⁻¹, 3.0 km/s, 2.5 ps, 1.8%; branch 2 at q = (1/11, 1/5, 0), ×4, 19 cm⁻¹, 1.9 km/s, 3.6 ps, 1.8%. The modes nearest Γ also stand for the longer waves that the mesh misses, so their shares, and those of the lowest frequencies, depend on the mesh. The four-phonon rates are sampled at random, so the lifetime and share of a mode that is scattered mostly that way can be far off.", "It would be 21% higher without four-phonon scattering, the same with one isotope of each element, and the same by relaxation times, which treat every collision as resisting the flow. Tunnelling between modes gives 74% of it, or 0.50 W/(m K), which is left out of the shares of the heat above. Our own correction for the longest sound waves, which phono3py's mesh samples poorly, gives 4% of the conductivity. In grains of 100 nm, whose walls scatter every phonon, it is 0.67 W/(m K), or 99% as much. That includes 0.50 W/(m K) of tunnelling, which was calculated again with the walls' scattering added to the modes' widths. Of the heat in those grains, tunnelling aside, half is carried below 30 cm⁻¹ and nine tenths below 329, and the lowest three branches carry 80%. Tunnelling isn't calculated again for the mean values without four-phonon scattering and with one isotope of each element, but is held at 0.50 W/(m K).", "By the fitted force constants, the lowest optical mode at Γ is 48 cm⁻¹, moving the atoms mostly along b, with 67% of its kinetic energy on F (15% on F6 and 14% on F4) and 27% on V; and the lowest mode of the waves that double the cell, at q = (0, 0, 1/2), is 10 cm⁻¹, moving the atoms mostly along b, with 48% of its kinetic energy on F, 31% on Ba and 21% on V. Under 40 cm⁻¹ the fit can be off by tens of cm⁻¹, and can hide a weak instability. A mode can be low because its atoms are heavy, so these shares needn't show which atom is held most loosely.", "At 600 K its phonons are strongly damped. Heat then also shifts their frequencies, which is left out, and can change the value by a third or more.", "In its harmonic spectrum, by frozen waves, a mode at Γ or on the zone's boundary is too soft, beside the calculation's noise, to be sure of its frequency or that it's real.", "The remaining notes are on the crystal's structure and ground state.", "The crystal's relaxation began in space group P1 with 15 atoms in the primitive cell, and ended within 0.03 Å of the higher symmetry of space group C2."]}, "run_times": {"this_property": ["Drawing of randomly displaced supercells: 3 s on 4 vCPUs (Intel Xeon).", "r²SCAN+rVV10 single point, 128 runs: from 4 s (45 atoms, 2×2×2 k-mesh) to 17 s (75 atoms, 6 k-points) on 16 vCPUs (AMD EPYC), summing to 21 min.", "r²SCAN+rVV10 single point, 18 runs (45 atoms, 6 k-points): 16 to 46 s each on 4 vCPUs, summing to 9.4 min.", "r²SCAN DFPT permittivity and Born charges with their ground state (15 atoms, 60 k-points, further k-points of its own for the field's response): 21 s on 16 vCPUs (AMD EPYC).", "phono3py and FourPhonon, phonon Boltzmann transport with three-phonon scattering and randomly sampled four-phonon processes, after a fit of force constants to given forces (15 atoms, 550 three-phonon q-points): 8.2 min on 16 vCPUs (Intel Xeon).", "Together these used 8.4 vCPU-hours."]}}